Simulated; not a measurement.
{"formula": "Mg2SiO4", "space_group": "Pnma", "property": "relaxed structure and ground state", "method": {"name": "HSEsol", "program": "dft", "in_general": "The crystal is relaxed with density functional theory in a plane-wave PAW code, using HSEsol, a hybrid of PBEsol with a quarter of exact exchange at short range, with spin. DFT starts from a learned potential's guess (PET-MAD or PET-OMat) where that lies near the starting structure, and from the starting structure too where the guess goes far. A few collinear magnetic orders are tried wherever a moment survives, and the relaxation keeps the starting symmetry unless such an order lowers it. All this is at 0 K, for perfectly ordered crystals, without zero-point energy, spin–orbit coupling, a Hubbard U or long-range dispersion forces. Here r²SCAN relaxes each crystal first and searches its magnetic orders. HSEsol then relaxes it again on a coarser k-mesh, and its energy is corrected to the usual mesh by the change that r²SCAN shows between the two. In HSE06, where we tested it, that leaves an error of about 2 meV per atom in an insulator, and up to 20 in a metal. Where both functionals give a crystal no moments and a gap of over 0.15 eV, and r²SCAN shows that the coarser mesh displaces its structure, that is corrected in the same way.", "caveats": ["HSEsol keeps HSE06's screening length, which HSE06's authors chose partly by its agreement with 13 solids' measured band gaps, and this crystal may have been among them."]}, "values": {"volume_Å3_per_atom": 10.14, "density_g_per_cm3": 3.29, "formation_energy_eV_per_atom": -3.015, "band_gap_eV": 6.71, "least_direct_gap_eV": 6.71, "magnetic_order": "none"}, "structure": {"cell": {"a": 10.118, "b": 5.935, "c": 4.726}, "sites": [["Mg", "4a", 0, 0, 0], ["Mg", "4c", 0.2234, 0.25, 0.4916], ["Si", "4c", 0.4062, 0.25, 0.9266], ["O", "4c", 0.0536, 0.25, 0.7217], ["O", "4c", 0.4084, 0.25, 0.267], ["O", "8d", 0.1631, 0.5324, 0.2766]], "relaxed_in": "HSEsol", "starting_structure": "a measured one from the Crystallography Open Database", "before_relaxation": {"space_group": "Pnma", "cell": {"a": 10.201, "b": 5.983, "c": 4.755}, "sites": [["Mg", "4a", 0, 0, 0], ["Mg", "4c", 0.2227, 0.25, 0.4915], ["Si", "4c", 0.406, 0.25, 0.9264], ["O", "4c", 0.0531, 0.25, 0.7211], ["O", "4c", 0.4084, 0.25, 0.2653], ["O", "8d", 0.1627, 0.5332, 0.2778]]}}, "measured": ["Measured at an unlisted temperature: a = 10.201 Å, b = 5.983 Å and c = 4.755 Å (Yamazaki and Toraya, Journal of Applied Crystallography, 1999; COD 9014297). The relaxed volume is 2.2% smaller. In the measured cell, the relaxed fractional coordinates put every atom within 0.01 Å of its measured place."], "notes_on_the_results": {"notes": ["Relaxed Mg₂SiO₄: space group Pnma, 28 atoms in the primitive cell, 10.14 Å³ per atom, 3.29 g/cm³", "Neighbours: Mg1 has 6 O (2 at 2.06, 2 at 2.07 and 2 at 2.11 Å) [MgO₆ octahedron, angles 75 to 105°]. Mg2 has 6 O at 2.03 to 2.19 Å [MgO₆ octahedron, angles 72 to 109°]. Si has 4 O (1 at 1.61, 2 at 1.63 and 1 at 1.65 Å) [SiO₄ tetrahedron, angles 102 to 116°]. O1 has 1 Si at 1.65 Å and 3 Mg (1 at 2.03 and 2 at 2.06 Å). O2 has 1 Si at 1.61 Å and 3 Mg (2 at 2.07 and 1 at 2.15 Å). O3 has 1 Si at 1.63 Å and 3 Mg (1 at 2.05, 1 at 2.11 and 1 at 2.19 Å). The shortest Mg–Si distance is 2.68 Å, Mg–Mg 2.97 Å and Si–Si 3.59 Å.", "Formation energy: −3.015 eV per atom, from hcp Mg (space group P6_3/mmc), Si (space group Fd-3m) and O₂ molecules.", "Magnetism: no moments.", "r²SCAN had relaxed the crystal to 10.33 Å³ per atom.", "Band gap (HSEsol): 6.71 eV, direct, at Γ. On this structure r²SCAN's gap is 5.80 eV, and direct."]}, "run_times": {"this_calculation": ["r²SCAN single point, 2 runs (28 atoms): 7 s (18 k-points) and 19 s (36 k-points, spin-polarised) on 4 vCPUs (Intel Xeon).", "r²SCAN single point, 2 runs (28 atoms): 9 s (144 k-points) and 19 s (140 k-points) on 16 vCPUs.", "r²SCAN relaxation (28 atoms, 36 k-points, 4 steps): 8 s on 16 vCPUs (Intel Xeon).", "HSEsol relaxation (28 atoms, 18 k-points, 4 steps): 1.9 min on 16 vCPUs (AMD EPYC).", "r²SCAN single point with band energies (28 atoms, 36 k-points, bands at 72 k-points): 7 s on 16 vCPUs (AMD EPYC).", "r²SCAN single point with band energies (28 atoms, 36 k-points, bands at 4 k-points): 11 s on 4 vCPUs (AMD EPYC).", "HSEsol single point (28 atoms, 16 k-points): 39 s on 16 vCPUs (AMD EPYC).", "Together these used 54 vCPU-minutes."]}}